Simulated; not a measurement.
{"formula": "C8H8Ag2CoN6O11", "space_group": "P-1", "property": "Bader charges", "method": {"name": "r²SCAN+rVV10, with Bader's analysis of the density", "program": "our DFT code", "known_error": "In our tests on over 100 crystals, our DFT code's and VASP's mean charges of an element differed by 0.01 e in the median, and by about 0.3 e at most, in perchlorates, where our DFT code's match a calculation with all the electrons."}, "notes": ["Sites are numbered by element in the order of the structure's list, and are given only where an element's atoms differ by 0.05 e or more.", "A Bader charge is not an oxidation state: in a salt it's usually smaller, and in an alloy it also counts how the atoms share the space.", "Our own script averages the atoms' charges, and gives any maximum of the density on a bond between two like atoms of a non-metal or metalloid to those atoms.", "The remaining notes are on the crystal's structure and ground state.", "Without a U, the gap in r²SCAN+rVV10 of a compound with moments on an open d shell can be several times too narrow.", "r²SCAN+rVV10 can choose the wrong magnetic order, or give one to a crystal that really has none."], "structure": {"cell": {"a": 6.119, "b": 8.637, "c": 14.129, "alpha": 75.15, "beta": 90.24, "gamma": 89.2}, "sites": [["Ag", "2i", 0.123, 0.0676, 0.3946], ["Ag", "2i", 0.2012, 0.4886, 0.7599], ["Co", "2i", 0.0353, 0.9447, 0.1439], ["C", "2i", 0.167, 0.2711, 0.0701], ["C", "2i", 0.1835, 0.2451, 0.1766], ["C", "2i", 0.2093, 0.3989, 0.9905], ["C", "2i", 0.2847, 0.5604, 0.9883], ["C", "2i", 0.3704, 0.4783, 0.3868], ["C", "2i", 0.3815, 0.1602, 0.5866], ["C", "2i", 0.4652, 0.7845, 0.4959], ["C", "2i", 0.4723, 0.6548, 0.5787], ["O", "2i", 0.0328, 0.755, 0.2655], ["O", "2i", 0.1359, 0.1057, 0.2257], ["O", "2i", 0.1883, 0.4755, 0.4352], ["O", "2i", 0.1997, 0.2367, 0.5802], ["O", "2i", 0.2389, 0.3583, 0.2123], ["O", "2i", 0.2889, 0.9852, 0.8297], ["O", "2i", 0.3124, 0.6615, 0.911], ["O", "2i", 0.3221, 0.5873, 0.0741], ["O", "2i", 0.3503, 0.8813, 0.1122], ["O", "2i", 0.4105, 0.5906, 0.3156], ["O", "2i", 0.4384, 0.0439, 0.6546], ["N", "2i", 0.0867, 0.2026, 0.9381], ["N", "2i", 0.0893, 0.153, 0.0348], ["N", "2i", 0.1596, 0.3511, 0.9095], ["N", "2i", 0.1696, 0.7866, 0.5795], ["N", "2i", 0.2749, 0.8617, 0.4991], ["N", "2i", 0.2856, 0.6614, 0.6282], ["H", "2i", 0.0446, 0.2355, 0.6745], ["H", "2i", 0.1767, 0.7028, 0.2856], ["H", "2i", 0.1826, 0.3763, 0.4949], ["H", "2i", 0.2878, 0.4869, 0.1369], ["H", "2i", 0.306, 0.8698, 0.859], ["H", "2i", 0.3318, 1.0053, 0.7585], ["H", "2i", 0.3761, 0.7748, 0.1032], ["H", "2i", 0.4868, 0.9242, 0.1313]], "relaxed_in": "r²SCAN+rVV10", "starting_structure": "a measured one from the Crystallography Open Database"}, "values": {"mean_charges_e": {"Ag": 0.67, "Co": 1.44, "C": 1.11, "O": -1.25, "N": -0.53, "H": 0.65}, "charges_of_unlike_sites_e": {"C1": 0.49, "C2": 1.75, "C3": 0.49, "C4": 1.72, "C5": 1.71, "C6": 1.78, "C7": 0.49, "C8": 0.47, "N1": -0.18, "N2": -0.75, "N3": -0.7, "N4": -0.13, "N5": -0.71, "N6": -0.69}, "mean_basin_volumes_Å3": {"Ag": 22.1, "Co": 9.2, "C": 6.3, "O": 16.1, "N": 11.2, "H": 1.5}}, "ground_state": {"method": "r²SCAN+rVV10", "program": "our DFT code", "energy_above_hull_meV_per_atom": 182, "magnetic_order": "antiferromagnetic"}, "run_times": {"this_property": ["Our DFT code, r²SCAN+rVV10 single point with Bader charges (72 atoms, 64 k-points, spin-polarised): 7.7 min on 16 vCPUs (AMD EPYC)."]}}